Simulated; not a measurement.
{"material": "Al0.67Sc0.33N with Zn on 12.5% of the cation sites and compensating vacancies on 4.17% of the N sites, stress-free", "series": ["Wurtzites with 6 Zn on cation sites and 2 anion vacancies, in a cell of 48 formula units, stress-free: the host changes", "Al0.67Sc0.33N with 6 X on cation sites and 2 anion vacancies, in a cell of 48 formula units, stress-free: the element X changes", "Al0.67Sc0.33N with 3n Zn on cation sites and n anion vacancies, in a cell of 48 formula units, stress-free: the number n changes"], "method": "Plane-wave PAW DFT in our DFT code, with static nuclei, in a neutral periodic cell of 48 formula units, Al26Sc16Zn6N46. Structures were searched with the learned potential PET-MAD, which also proposed the steps, and relaxed on r²SCAN+rVV10's forces at the k-point (¼, ¼, ¼). Values in r²SCAN, PBEsol and LDA are each relaxed again in that functional, on its own lattice, and HSE06's are single points on the r²SCAN+rVV10 structures. Energies, gaps and charges are taken on four k-points that include Γ, after a search for lower electronic states, which also tries spin in the main method, and in the others if the gap is narrow. A gap is between the last filled and the first empty level there, a defect's included. The smooth cutoff is centred at 570 eV, or 510 eV in HSE06. The cell's size and c/a are free, and it keeps its hexagonal shape. The cations are in one fixed quasi-random arrangement. Coordinations are Hoppe's effective ones, with their weighted bond lengths. The dopants' and vacancies' sites aren't searched again in the reversed state, so it can differ in energy. Uniform reversal is a climbing elastic band on which the columns of atoms along c are held in step. The atoms are otherwise free. A barrier is its top over the starting state. That top wasn't tested for a second unstable direction, so a lower way may lie beside it. The polarisation is half the charge that a reversal moves along c, by Berry phases. Those phases, and the images' and the reversed state's energies, are at (¼, ¼, ¼). The steepest slope is the field along c at which the band's own path would run downhill throughout. Nothing is relaxed in a field, so it only estimates the intrinsic coercive field. Real films switch by nuclei and moving walls, at lower fields. The free path holds no atoms, and its barrier depends on the cell's size. It was searched with PET-MAD, on which its way between the saddles rests. The other methods have only the saddle that is highest in the main one.", "known_errors": ["The checks against measurements give mean differences, for r²SCAN+rVV10 unless another method is named. Our marks were set beforehand. A value's is in brackets, and changes between compositions or stresses have to be within 50% of their size, with 80% going the right way.", "The polarisation, against the remanent one of AlScN, AlBN, AlYN, AlGdN, GaScN and ZnMgO films: 7% off on 15 values (mark 10%); the changes are 37% off; 6 of 6 go the right way. This met our marks.", "The steepest slope of a uniform reversal's energy against its polarisation, in stress-free cells, against alloy films' coercive fields: 4.0 times as large on 9 values (mark 50%). This missed our marks. In clamped AlScN it's 6 times. Films switch by nuclei and moving walls.", "That slope's relative changes, against those of coercive fields: the changes are 39% off; 12 of 14 go the right way. This met our marks.", "Barriers have no measured values. Other dopants weren't checked, nor the effects of vacancies.", "VASP's r²SCAN+rVV10 differs by 1% on 6 barriers (of 228 meV per formula unit on average).", "In undoped crystals, on 24 barriers (of 409 meV per formula unit on average), the differences from the RPA are 3% for r²SCAN+rVV10, 4% for r²SCAN, 8% for PBEsol, 4% for LDA and 2% for HSE06.", "The free path is searched twice, the second time harder, and the lower sound one is kept. ", "Our DFT code warns that the Berry phases' mesh is coarse, but 2×2×4 k-points changed 7 polarisations by 0.2% at most.", "Another quasi-random arrangement of the dopants changed 12 uniform barriers by 4% on average, and 19 meV per formula unit at most."], "starting_state": {"r²SCAN+rVV10": {"a_A": 3.311, "c_A": 4.945, "c_over_a": 1.494, "mean_u": 0.4097, "least_and_most_buckling_of_a_column_A": [-0.01, 0.65], "volume_per_cation_site_A3": 23.47, "by_element": {"Al": {"coordination": 3.9, "bond_A": 1.898, "bader_charge_e": 2.49}, "Sc": {"coordination": 4.0, "bond_A": 2.091, "bader_charge_e": 1.88}, "Zn": {"coordination": 3.1, "bond_A": 1.974, "bader_charge_e": 1.0}, "N": {"coordination": 3.8, "bond_A": 1.952, "bader_charge_e": -2.19}}}, "gap_eV": {"r²SCAN+rVV10": 1.29, "HSE06": 1.99}}, "uniform_reversal": {"by the layered hexagonal structure": {"motion": "Each buckled layer flattens, and buckles the other way.", "barrier_meV_per_formula_unit": {"r²SCAN+rVV10": 46.8, "r²SCAN": 55.9, "PBEsol": 32.1, "LDA": 26.4, "HSE06": 49.2}, "polarisation_uC_per_cm2": {"r²SCAN+rVV10": 86.6, "r²SCAN": 88.2, "PBEsol": 84.0, "LDA": 81.7}, "steepest_slope_as_a_field_there_and_back_MV_per_cm": {"r²SCAN+rVV10": [13.0, 6.3], "r²SCAN": [14.2, 7.8], "PBEsol": [9.5, 3.4], "LDA": [8.8, 3.7]}, "reversed_state's_energy_meV_per_formula_unit": {"r²SCAN+rVV10": 23.4, "r²SCAN": 23.6, "PBEsol": 21.7, "LDA": 21.5}, "r²SCAN+rVV10": {"anions'_mean_travel_against_the_cations_A": 0.862, "effective_charge_of_an_anion_over_that_travel_e": -3.07, "images": {"charge_switched_uC_per_cm2": [0.0, 5.2, 11.5, 20.4, 33.0, 49.2, 75.8, 105.6, 129.9, 144.5, 156.7, 166.1, 173.1], "energy_meV_per_formula_unit": [0.0, 4.5, 16.4, 31.1, 42.4, 46.5, 40.6, 42.2, 46.4, 43.7, 35.5, 26.9, 23.4], "largest_force_left_eV_per_A": 0.06}}, "top": {"r²SCAN+rVV10": {"a_A": 3.422, "c_A": 4.45, "c_over_a": 1.301, "mean_u": 0.4619, "least_and_most_buckling_of_a_column_A": [-0.04, 0.25], "volume_per_cation_site_A3": 22.56, "by_element": {"Al": {"coordination": 4.0, "bond_A": 1.933, "bader_charge_e": 2.5}, "Sc": {"coordination": 4.5, "bond_A": 2.105, "bader_charge_e": 1.88}, "Zn": {"coordination": 3.4, "bond_A": 2.023, "bader_charge_e": 1.02}, "N": {"coordination": 4.1, "bond_A": 1.987, "bader_charge_e": -2.2}}}, "gap_eV": {"r²SCAN+rVV10": 0.87, "HSE06": 1.53}}}}, "lowest_free_path_found": {"search": "PET-MAD relaxed 10 paths, towards 1 reversed state. The one that was kept, by its r²SCAN+rVV10 top, began as the route by the layered hexagonal structure, taken as a moving front. It has 6 high summits in PET-MAD, of which r²SCAN+rVV10 refined 1.", "barrier_meV_per_formula_unit": {"r²SCAN+rVV10": 34.4, "r²SCAN": 44.1, "HSE06": 36.8}, "r²SCAN+rVV10": {"barrier_eV_per_cell": 1.65, "barrier_over_the_lowest_uniform_one": 0.74, "columns_at_the_top": {"under a fifth of the way": 1, "on their way": 23, "over four fifths of the way": 0}}, "top": {"r²SCAN+rVV10": {"a_A": 3.453, "c_A": 4.329, "c_over_a": 1.254, "mean_u": 0.4863, "least_and_most_buckling_of_a_column_A": [-0.07, 0.24], "volume_per_cation_site_A3": 22.35, "by_element": {"Al": {"coordination": 4.3, "bond_A": 1.952, "bader_charge_e": 2.5}, "Sc": {"coordination": 4.7, "bond_A": 2.116, "bader_charge_e": 1.88}, "Zn": {"coordination": 3.9, "bond_A": 2.063, "bader_charge_e": 1.04}, "N": {"coordination": 4.4, "bond_A": 2.007, "bader_charge_e": -2.2}}}, "gap_eV": {"r²SCAN+rVV10": 0.88, "HSE06": 1.59}}}, "changes": {"from": "AlN with Sc on 33.3% of the cation sites, stress-free", "the barrier to uniform reversal by the layered hexagonal structure, in meV per formula unit": {"r²SCAN+rVV10": -35.0, "r²SCAN": -35.3, "PBEsol": -20.6, "LDA": -19.6, "HSE06": -31.1, "methods_agree_on_the_sign": "yes"}, "the barrier on the lowest free path found, in meV per formula unit": {"r²SCAN+rVV10": -25.6, "r²SCAN": -14.0, "HSE06": -20.1, "methods_agree_on_the_sign": "yes among these, but there is no value in PBEsol and LDA"}, "the polarisation that reverses by the layered hexagonal structure, in μC/cm²": {"r²SCAN+rVV10": -23.9, "r²SCAN": -23.1, "PBEsol": -24.4, "LDA": -26.9, "methods_agree_on_the_sign": "yes"}}, "r²SCAN+rVV10_structure_at_the_top_by_the_layered_hexagonal_structure": {"cell_A": [[10.265, 0.0, 0.0], [0.0, 11.852, 0.0], [0.0, 0.0, 8.9]], "fractional_positions": {"Al": "0.9997 0.0099 0.9848; 0.1612 0.2449 0.0016; 0.9963 0.1593 0.2591; 0.9960 0.9993 0.4915; 0.9699 0.1513 0.7213; 0.1582 0.9241 0.2328; 0.9856 0.4951 0.4582; 0.9922 0.6951 0.7194; 0.1622 0.9246 0.7430; 0.3337 0.1657 0.2490; 0.5020 0.4081 0.2482; 0.5110 0.2472 0.4886; 0.3396 0.4958 0.9894; 0.5042 0.7501 0.9861; 0.5079 0.9194 0.2430; 0.5115 0.7525 0.4904; 0.5067 0.9148 0.7331; 0.8407 0.2418 0.9824; 0.6705 0.1588 0.2376; 0.6707 0.0021 0.4908; 0.8249 0.2489 0.4968; 0.6680 0.1597 0.7429; 0.8366 0.9227 0.2500; 0.6722 0.5019 0.4826; 0.6722 0.6715 0.7392; 0.8330 0.9207 0.7254", "Sc": "0.1674 0.4063 0.2587; 0.0033 0.4943 0.9952; 0.1603 0.7518 0.9837; 0.1577 0.7524 0.4812; 0.3336 0.0006 0.9861; 0.5007 0.2506 0.9895; 0.3344 0.9936 0.4795; 0.3376 0.1673 0.7207; 0.5157 0.4201 0.7350; 0.3393 0.6705 0.2316; 0.3398 0.5002 0.4892; 0.3395 0.6769 0.7349; 0.6723 0.9965 0.9830; 0.8232 0.4038 0.2279; 0.8374 0.7559 0.9761; 0.6706 0.6690 0.2323", "Zn": "0.1586 0.2441 0.4831; 0.1784 0.4252 0.7308; 0.9946 0.6741 0.2363; 0.8050 0.4035 0.7526; 0.6649 0.5028 0.9970; 0.8250 0.7510 0.4880", "N": "0.9969 0.0065 0.2160; 0.1602 0.2314 0.2146; 0.9897 0.1638 0.4903; 0.1459 0.4135 0.4920; 0.0004 0.9979 0.7128; 0.0078 0.1714 0.9360; 0.1762 0.4026 0.9446; 0.0008 0.5027 0.2316; 0.1624 0.7618 0.2189; 0.9963 0.6414 0.5209; 0.1517 0.9273 0.4565; 0.1595 0.7693 0.7171; 0.0012 0.6535 0.9234; 0.1542 0.9283 0.9711; 0.3380 0.0036 0.2247; 0.4994 0.2426 0.2283; 0.3367 0.1762 0.4757; 0.5128 0.4067 0.4709; 0.3346 0.9917 0.7176; 0.5142 0.2387 0.7138; 0.3175 0.1750 0.9575; 0.4962 0.4192 0.9714; 0.3398 0.4867 0.2202; 0.5026 0.7652 0.2122; 0.3441 0.6776 0.4707; 0.5162 0.9132 0.4695; 0.3418 0.5045 0.7172; 0.5159 0.7572 0.7157; 0.3410 0.6607 0.9740; 0.4999 0.9068 0.9586; 0.6691 0.9983 0.2227; 0.8386 0.2279 0.2152; 0.6684 0.1642 0.4621; 0.8344 0.4085 0.4695; 0.6670 0.0013 0.7132; 0.8225 0.2377 0.7154; 0.6790 0.1693 0.9705; 0.8381 0.4015 0.9752; 0.6547 0.4910 0.2360; 0.8405 0.7671 0.2132; 0.6586 0.6631 0.4668; 0.8343 0.9302 0.4727; 0.6781 0.5158 0.7003; 0.8268 0.7631 0.7221; 0.6611 0.6709 0.9646; 0.8493 0.9298 0.9547"}}, "notes_on_the_results": {"doubts": ["In PBEsol and LDA no saddle was found near the free path's top, so it has no value there."]}, "run_times": ["one route's r²SCAN+rVV10 relaxations and elastic bands in our DFT code, with starts and steps from PET-MAD (94 atoms): 1,386 s on 8 vCPUs (Intel Xeon).", "a search for paths with PET-MAD, and its r²SCAN+rVV10 saddles in our DFT code, 2 runs (94 atoms): 2,704 to 4,437 s each on 16 vCPUs (Intel Xeon).", "r²SCAN+rVV10 single points in our DFT code, with a search for lower electronic states and Bader charges (94 atoms): 4,094 s on 8 vCPUs (Intel Xeon).", "the phases, bands and saddle relaxed again in r²SCAN, in our DFT code, with steps from PET-MAD (94 atoms): 1,293 s on 8 vCPUs (Intel Xeon).", "r²SCAN single points in our DFT code, with a search for lower electronic states (94 atoms): 563 s on 8 vCPUs (Intel Xeon).", "the phases, bands and saddle relaxed again in PBEsol, in our DFT code, with steps from PET-MAD (94 atoms): 509 s on 8 vCPUs (AMD EPYC).", "PBEsol single points in our DFT code, with a search for lower electronic states (94 atoms): 1,149 s on 8 vCPUs (Intel Xeon).", "the phases, bands and saddle relaxed again in LDA, in our DFT code, with steps from PET-MAD (94 atoms): 494 s on 8 vCPUs (AMD EPYC).", "LDA single points in our DFT code, with a search for lower electronic states (94 atoms): 219 s on 8 vCPUs (AMD EPYC).", "HSE06 single points in our DFT code, with a search for lower electronic states (94 atoms): 4,326 s on 16 vCPUs (Intel Xeon).", "r²SCAN+rVV10 single points in our DFT code, with a search for lower electronic states and Berry phases (94 atoms): 588 s on 8 vCPUs (Intel Xeon).", "r²SCAN single points in our DFT code, with a search for lower electronic states and Berry phases (94 atoms): 1,769 s on 8 vCPUs (Intel Xeon).", "PBEsol single points in our DFT code, with a search for lower electronic states and Berry phases (94 atoms): 244 s on 8 vCPUs (Intel Xeon).", "LDA single points in our DFT code, with a search for lower electronic states and Berry phases (94 atoms): 188 s on 8 vCPUs (AMD EPYC)."]}